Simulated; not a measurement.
{"formula": "MnFeCo2", "space_group": "P4/mmm", "property": "electric field gradients and quadrupole couplings", "method": {"name": "r²SCAN", "program": "dft", "known_error": "In our tests on 74 crystals, none a known magnet or with a U, 83 quadrupole couplings lay typically 10% from the measured ones, but small ones can be far off, and in four salts with nearly degenerate d orbitals Fe's Mössbauer splittings were mostly 1.6 to 3 times too large."}, "notes": ["The gradients are for atoms at rest. Vzz is the tensor's principal value of largest size. A coupling is the size of eQVzz/h, for the isotope's tabulated quadrupole moment Q (Stone, IAEA, INDC(NDS)-0833, 2021).", "The gradients are those of the magnetic state, whose order, uneven filling of the orbitals or slight distortion can give a site a gradient or an asymmetry that the structure's symmetry forbids. Where it makes a site's atoms differ, the largest is given. An NQR line leaves out the hyperfine field of that order, which would split it.", "The remaining notes are on the crystal's structure and ground state.", "r²SCAN puts the magnetic metals Cr, Fe and Co too low in energy beside many of their compounds, so one that has been made can seem unstable, most of all where that element is among its competing phases.", "r²SCAN can give a metal moments that are too large, or that the real one lacks, and can choose the wrong order."], "caution": "Some of these results are doubtful; see the notes after them.", "values": {"sites": {"Mn": {"Vzz_1e21_V_per_m2": 0.05, "asymmetry": 0.0, "isotope": "55Mn", "quadrupole_coupling_size_MHz": 0.366, "highest_NQR_line_MHz": 0.11}, "Fe": {"Vzz_1e21_V_per_m2": 0.79, "asymmetry": 0.0}, "Co": {"Vzz_1e21_V_per_m2": -0.6, "asymmetry": 0.44, "Vzz_axis": "at right angles to c", "isotope": "59Co", "quadrupole_coupling_size_MHz": 6.11, "highest_NQR_line_MHz": 1.28}}}, "structure": {"cell": {"a": 4.023, "c": 2.838}, "sites": [["Mn", "1a", 0, 0, 0], ["Fe", "1c", 0.5, 0.5, 0], ["Co", "2e", 0, 0.5, 0.5]], "relaxed_in": "r²SCAN", "starting_structure": "a calculated one from the Alexandria database"}, "ground_state": {"method": "r²SCAN", "program": "dft", "energy_above_hull_meV_per_atom": 15, "magnetic_order": "ferromagnetic"}, "notes_on_the_results": {"notes": ["By Löwdin's projections, Co's d orbitals hold 7.84 electrons, and dxy + dx²−y² − (dxz + dyz)/2 − dz² is −0.04, with z along the axis of Vzz. These counts move charge from anions to cations, so they compare only between sites with like neighbours, and to about 0.03 electron. A positive imbalance makes Vzz more positive, but uneven p orbitals, which aren't counted, often outweigh it.", "At Mn and Fe, a coarser mesh of k-points may change the gradient by up to a quarter, or by 0.04 × 10²¹ V/m² where it is small.", "The remaining notes are on the crystal's structure and ground state.", "The crystal's relaxation moved far from the starting structure."]}, "run_times": {"this_property": ["r²SCAN single point with electric field gradients, 2 runs (4 atoms, spin-polarised): 39 s (8,000 k-points) and 62 s (21,168 k-points) on 16 vCPUs (AMD EPYC).", "r²SCAN single point (4 atoms, 4,608 k-points, spin-polarised): 78 s on 4 vCPUs (AMD EPYC).", "Together these used 32 vCPU-minutes."]}}